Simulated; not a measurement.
{"formula": "Ba2SnGe2", "space_group": "Cmmm", "property": "Bader charges", "method": {"name": "r²SCAN, with Bader's analysis of the density", "program": "our DFT code", "known_error": "In our tests on over 100 crystals, our DFT code's and VASP's mean charges of an element differed by 0.01 e in the median, and by about 0.3 e at most, in perchlorates, where our DFT code's match a calculation with all the electrons."}, "notes": ["A Bader charge is not an oxidation state: in a salt it's usually smaller, and in an alloy it also counts how the atoms share the space.", "Our own script averages the atoms' charges, and gives any maximum of the density on a bond between two like atoms of a non-metal or metalloid to those atoms.", "Electrons between the atoms, as in an electride, count as an atom's unless the density has a maximum there.", "The values leave out spin–orbit coupling."], "structure": {"cell": {"a": 4.146, "b": 15.271, "c": 4.989}, "sites": [["Ba", "4i", 0, 0.1255, 0], ["Sn", "2c", 0.5, 0, 0.5], ["Ge", "4j", 0, 0.2981, 0.5]], "relaxed_in": "r²SCAN", "starting_structure": "a calculated one from the Alexandria database"}, "values": {"mean_charges_e": {"Ba": 1.2, "Sn": -0.84, "Ge": -0.78}, "mean_basin_volumes_Å3": {"Ba": 28.8, "Sn": 42.4, "Ge": 29.0}}, "ground_state": {"method": "r²SCAN", "program": "our DFT code", "energy_above_hull_meV_per_atom": 69, "magnetic_order": "none"}, "run_times": {"this_property": ["Our DFT code, r²SCAN single point with Bader charges (5 atoms, 576 k-points): 16 s on 4 vCPUs (AMD EPYC)."]}}